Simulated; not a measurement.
{"formula": "CaPtGe", "space_group": "Pnma", "property": "optical response and colour of a metal", "method": {"name": "r²SCAN", "program": "dft", "known_error": "In our tests on 21 metals, its reflectance near 633 nm missed the measured one by 4 percentage points in the median, but by 19 to 28 in copper, TiN and AuAl₂, and in an earlier test by 38 in VN."}, "notes": ["The spectrum is that of independent particles, without local fields or spin–orbit coupling. The free electrons' damping isn't calculated, but taken as 0.1 eV. The transitions between bands are smeared by 0.1 eV, and their lifetimes, which would smooth peaks and dips, are left out.", "A reflectance is a flat surface's at normal incidence, and the colour is that of its mirror reflection in daylight. They and ε are means over polarisations. The film is free-standing and has that mean ε, and the sunlight is AM1.5G. The sphere is far smaller than the wavelength, and a value for a range is a mean over photon energy. The dip is the lowest clear local minimum from 390 to 750 nm, and its place is only rough.", "The lowest plasmon is taken as the first energy at which ε₁ rises through zero with an ε₂ under 2, or under 5 if that zero is sharp. The strongest peak of energy loss can lie far higher. Over 8 eV ε₁ often grazes zero, so the plasmon can be many eV wide, and another zero could have counted. Its energy hasn't been tested against measurement."], "caution": "The crystal's structure or ground state is in some doubt; see the notes after the results.", "structure": {"cell": {"a": 7.178, "b": 4.418, "c": 7.42}, "sites": [["Ca", "4c", 0.0068, 0.25, 0.1966], ["Pt", "4c", 0.3022, 0.25, 0.9079], ["Ge", "4c", 0.1807, 0.25, 0.5828]], "relaxed_in": "r²SCAN", "starting_structure": "a measured one from the Crystallography Open Database"}, "values": {"unscreened_plasma_energy_of_free_electrons_eV": 4.08, "least_unscreened_plasma_energy_over_polarisations_eV": 3.28, "polarisation_of_plasmon_and_onset": "along b", "lowest_plasmon_eV": 13.74, "interband_onset_eV": null, "reflectance_percent": {"450 nm": 33, "550 nm": 54, "633 nm": 55, "650 nm": 55}, "permittivity_at_633_nm": {"ε1": -4.0, "ε2": 10}, "dip_in_reflectance": {"wavelength_nm": 460, "reflectance_percent": 33}, "interband_ε2": {"0.5 eV": 65, "0.75 eV": 42, "1 eV": 28, "1.25 eV": 21, "1.5 eV": 16, "2 eV": 9.8, "3 eV": 9.7, "5 eV": 7.1}, "plasmonic_quality_−ε1/ε2_at_633_nm": 0.38, "colour_CIELAB": {"L*": 76, "a*": 1, "b*": 19, "C*": 19}, "sunlight_absorbed_by_an_opaque_piece_percent": 43, "daylight_through_a_10_nm_film_percent": 47, "width_of_hyperbolic_range_eV": 0.0, "absorption_of_a_small_sphere_in_water_um2_per_um3": {"400 to 700 nm": 23, "700 to 1350 nm": 6.8}, "mean_interband_ε2_from_800_to_2500_nm": 32}, "ground_state": {"method": "r²SCAN", "program": "dft", "energy_above_hull_meV_per_atom": 0, "magnetic_order": "none"}, "notes_on_the_results": {"notes": ["The free electrons' plasma energy is 4.08 eV (3.3 along a, 4.7 along b and 4.1 along c). The plasmon is given for light polarised along b, where the crystal conducts best. That polarisation's ε₁ first rises through zero at 2.65 eV, but with an ε₂ of 4.9 that is too damped to count as a plasmon. With such a loss a zero counts only if its width is under a fifth of its energy, and this one's width is 0.90 eV. The lowest zero that is sharp, or has little loss, is the plasmon at 13.74 eV.", "Up to 8 eV, the mean ε₂ of the transitions between bands has a local peak of 11 at 3.2 eV. For light polarised along b, the ε₂ of the transitions between bands is already over 1 at 0.3 eV, the lowest energy that is looked at, so no onset is given. A clear window, in which it stays under 1 just above the plasmon, is looked for only where the plasmon lies under 5 eV.", "At 633 nm, by axis, ε is 5.6 + 9.7i along a, −9.7 + 10i along b and −7.9 + 11i along c. Depending on the polarisation, it reflects 36% along a, 67% along b and 62% along c, a contrast of 31 points.", "Between 0.5 and 5 eV, a small sphere of it in water absorbs with its most prominent peak at 2.35 eV, where its cross-section for each volume is 40 μm² per μm³ and ε is −3.1 + 4.6i for the polarisation that absorbs most. By 5 eV that cross-section has risen further, to 53. The sphere's plasmon needs ε₁ near −3.5 and a small ε₂.", "From 1.32 eV to 2.65 eV, ε₁ is negative for one polarisation and positive for another, and that is the widest of several such stretches. But to count as hyperbolic it has to be larger in size than ε₂ in both, and no such range is 0.05 eV wide. Within that stretch it comes nearest at 2.20 eV, where ε is 8.2 + 10i along a, −6.5 + 5.2i along b and −6.9 + 7.0i along c.", "The remaining notes are on the crystal's structure and ground state.", "Learned potentials relaxed some other structures of this formula and put them higher, and DFT didn't calculate them, so one may still be lower."]}, "run_times": {"this_property": ["r²SCAN single point with independent-particle optics (12 atoms, 250 k-points, 108 empty bands): 67 min on 4 vCPUs (AMD EPYC)."]}}